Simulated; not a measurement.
{"formula": "Y3RhPt2ZnSn2", "space_group": "Amm2", "property": "plasma frequency and Fermi velocity", "method": {"name": "r²SCAN", "program": "The DFT code and BoltzTraP2 26.3.1", "known_error": "In our tests on 28 metals, its plasma frequencies missed the measured ones by 13% in the median and were mostly too high, most of all in the magnets Fe and FeSn, at 1.7 and 2.6 times the measured."}, "notes": ["BoltzTraP2 interpolated the bands from 195 irreducible k-points. The sums over the Fermi surface are at 300 K, without spin–orbit coupling. The plasma frequency is Drude's, unscreened. All electrons are taken to have one mean free path λ, which isn't calculated. Correlations that make electrons heavier are left out."], "values": {"plasma_frequency_eV": 3.58, "rms_fermi_velocity_1e5_m_per_s": 3.84, "resistivity_times_mean_free_path_1e-16_ohm_m2": 17.0, "lowest_plasma_frequency_eV": 2.76, "highest_plasma_frequency_eV": 4.51, "resistivity_times_mean_free_path_along_best_axis_1e-16_ohm_m2": 10.2, "resistivity_times_mean_free_path_along_worst_axis_1e-16_ohm_m2": 27.0}, "structure": {"cell": {"a": 3.8, "b": 13.026, "c": 7.536}, "sites": [["Y", "2a", 0, 0, 0], ["Y", "4d", 0, 0.1971, 0.3736], ["Rh", "2a", 0, 0, 0.5745], ["Pt", "4e", 0.5, 0.1664, 0.0798], ["Zn", "2b", 0.5, 0, 0.3194], ["Sn", "4e", 0.5, 0.1263, 0.7073]], "relaxed_in": "r²SCAN", "starting_structure": "a calculated one from the Open Quantum Materials Database"}, "ground_state": {"method": "r²SCAN", "program": "dft", "energy_above_hull_meV_per_atom": 28, "magnetic_order": "none"}, "notes_on_the_results": {"notes": ["The plasma frequency is 4.51 eV along a, 3.24 along b and 2.76 along c, with a root mean square of 3.58. On their own k-mesh, these sums have 0.69 states per eV and atom at the Fermi level.", "The resistivity times λ is 10.2 × 10⁻¹⁶ Ω m² along a, 23.8 along b and 27.0 along c, with a harmonic mean of 17.0."]}, "run_times": {"this_property": ["r²SCAN single point with band energies (9 atoms, 256 k-points, bands at 81 k-points): 29 s on 4 vCPUs (AMD EPYC).", "r²SCAN single point with band energies, 2 runs (9 atoms, 256 k-points): 12 s (bands at 195 k-points) and 26 s (bands at 320 k-points) on 16 vCPUs (AMD EPYC).", "BoltzTraP2, band interpolation and Boltzmann transport, 2 runs (9 atoms, 6 bands): 3 s (81 irreducible k-points) and 5 s (195 irreducible k-points) on 4 vCPUs (AMD EPYC).", "Together these used 13 vCPU-minutes."]}}